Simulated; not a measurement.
{"formula": "LaPtGa", "space_group": "Pnma", "property": "optical response and colour of a metal", "method": {"name": "r²SCAN", "program": "our DFT code", "known_error": "In our tests on 21 metals, its reflectance near 633 nm missed the measured one by 4 percentage points in the median, but by 19 to 28 in copper, TiN and AuAl₂, and in an earlier test by 38 in VN."}, "notes": ["The spectrum is that of independent particles, without local fields or spin–orbit coupling. The free electrons' damping isn't calculated, but taken as 0.1 eV. The transitions between bands are smeared by 0.1 eV, and their lifetimes, which would smooth peaks and dips, are left out.", "A reflectance is a flat surface's at normal incidence, and the colour is that of its mirror reflection in daylight. They and ε are means over polarisations. The film is free-standing and has that mean ε, and the sunlight is AM1.5G. The sphere is far smaller than the wavelength, and a value for a range is a mean over photon energy.", "r²SCAN misplaces the f levels of La, so the transitions from or to them are unreliable.", "The lowest plasmon is taken as the first energy at which ε₁ rises through zero with an ε₂ under 2, or under 5 if that zero is sharp. The strongest peak of energy loss can lie far higher. Over 8 eV ε₁ often grazes zero, so the plasmon can be many eV wide, and another zero could have counted. Its energy hasn't been tested against measurement."], "caution": "The crystal's structure or ground state is in some doubt; see the notes after the results.", "values": {"unscreened_plasma_energy_of_free_electrons_eV": 3.09, "least_unscreened_plasma_energy_over_polarisations_eV": 2.74, "polarisation_of_plasmon_and_onset": "along b", "lowest_plasmon_eV": 13.0, "interband_onset_eV": null, "reflectance_percent": {"450 nm": 45, "550 nm": 46, "633 nm": 51, "650 nm": 53}, "permittivity_at_633_nm": {"ε1": -1.3, "ε2": 13}, "interband_ε2": {"0.5 eV": 81, "0.75 eV": 73, "1 eV": 48, "1.25 eV": 35, "1.5 eV": 19, "2 eV": 13, "3 eV": 11, "5 eV": 9.5}, "plasmonic_quality_−ε1/ε2_at_633_nm": 0.1, "colour_CIELAB": {"L*": 74, "a*": 3, "b*": 2, "C*": 3}, "sunlight_absorbed_by_an_opaque_piece_percent": 41, "daylight_through_a_10_nm_film_percent": 32, "width_of_hyperbolic_range_eV": 0.0, "absorption_of_a_small_sphere_in_water_um2_per_um3": {"400 to 700 nm": 19, "700 to 1350 nm": 5.3}, "mean_interband_ε2_from_800_to_2500_nm": 50}, "structure": {"cell": {"a": 7.28, "b": 4.54, "c": 7.839}, "sites": [["La", "4c", 0.0244, 0.25, 0.1948], ["Pt", "4c", 0.2848, 0.25, 0.9002], ["Ga", "4c", 0.1623, 0.25, 0.5746]], "relaxed_in": "r²SCAN", "starting_structure": "a calculated one from the Materials Project"}, "ground_state": {"method": "r²SCAN", "program": "our DFT code", "energy_above_hull_meV_per_atom": 0, "magnetic_order": "none"}, "notes_on_the_results": {"notes": ["The free electrons' plasma energy is 3.09 eV (3.0 along a, 3.5 along b and 2.7 along c). The plasmon is given for light polarised along b, where the crystal conducts best. That polarisation's ε₁ first rises through zero at 0.44 eV, but with an ε₂ of 104 that is too damped to count as a plasmon. The lowest zero that is sharp, or has little loss, is the plasmon at 13.00 eV.", "For light polarised along b, the ε₂ of the transitions between bands is already over 1 at 0.3 eV, the lowest energy that is looked at, so no onset is given. A clear window, in which it stays under 1 just above the plasmon, is looked for only where the plasmon lies under 5 eV.", "At 633 nm, by axis, ε is −1.6 + 13i along a, −4.7 + 8.6i along b and 2.4 + 17i along c. Depending on the polarisation, it reflects 49% along a, 55% along b and 49% along c, a contrast of 5 points by the unrounded values.", "The absorption of a small sphere of it in water has no strong, clear peak between 0.5 and 5 eV, but rises to 53 μm² per μm³ by 5 eV. The sphere's plasmon needs ε₁ near −3.5 and a small ε₂.", "From 3.73 eV to 4.90 eV, ε₁ is negative for one polarisation and positive for another, and that is the widest of several such stretches. But to count as hyperbolic it has to be larger in size than ε₂ in both, and no such range is 0.05 eV wide. Within that stretch it comes nearest at 4.16 eV, where ε is −0.71 + 11i along a, 0.95 + 8.8i along b and −1.3 + 9.9i along c.", "The remaining notes are on the crystal's structure and ground state.", "Only estimates put some other structures of this formula higher, so one may still be lower. They rest partly on a stored DFT result in ABINIT's r²SCAN, shifted by a fit to the scale of our DFT code's r²SCAN, and partly on a structure that a learned potential relaxed, and DFT didn't."]}, "run_times": {"this_property": ["Our DFT code, r²SCAN single point with independent-particle optics (12 atoms, 224 k-points, 142 empty bands): 55 min on 16 vCPUs (AMD EPYC)."]}}